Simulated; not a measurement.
{"formula": "NaTlFe2Br8", "space_group": "C2/m", "property": "refractive index and optical absorption", "method": {"name": "r²SCAN+U+rVV10 by independent particles, moved to HSE06's gap, without excitons, local fields, phonons or spin–orbit coupling", "program": "dft", "known_error": "We have no test on magnets, and in our tests on 54 other crystals with direct gaps over 1.2 eV, it missed the refractive index measured below the gap by 3% on average."}, "notes": ["In a magnet one shift for all transitions is crude, and those within an ion's own shell, which colour many such crystals, are missing. Its magnetic order, with its orbitals, has less symmetry than the given structure, and so adds to any difference between polarisations. Domains, or warmth, would average that part out. If p, d or f levels of Tl form a band edge, spin–orbit coupling mixes them, which can brighten a weak or forbidden transition, though not one that parity forbids.", "Spin–orbit coupling, which is left out, narrows the band gap by an estimated 0.06 eV, and may move the onsets by as much.", "The onsets share the error of HSE06's gap. In our tests on 44 magnetic insulators of 3d metals, HSE06 missed the measured gap, mostly an edge of absorption, by 0.7 eV on average, and was usually too wide.", "The remaining notes are on the crystal's structure and ground state.", "In our tests on five chlorides and bromides, the gap in r²SCAN with a U was up to 1.5 eV too narrow.", "r²SCAN+U+rVV10 can choose the wrong magnetic order, or give one to a crystal that really has none."], "caution": "The crystal's structure or ground state is in some doubt; see the notes after the results.", "values": {"refractive_index_at_long_wavelengths": 1.93, "electronic_permittivity": 3.74, "refractive_index_at_589_nm": 2.07, "refractive_index_at_589_nm_by_polarisation": {"at 19° from a": 2.02, "along b": 2.06, "at 13° from c": 2.12}, "birefringence_at_long_wavelengths": 0.075, "birefringence_at_589_nm": 0.09, "abbe_number": 6.8, "onset_of_direct_absorption_at_1_per_μm_eV": 2.89, "onset_above_band_gap_eV": 0.1, "onset_of_direct_absorption_at_10_per_μm_eV": 2.98, "direct_absorption_at_589_nm_per_μm": 0, "efficiency_of_an_ideal_solar_cell_0.5_μm_thick_by_direct_absorption_percent": 5.8}, "structure": {"cell": {"a": 10.792, "b": 7.719, "c": 9.659, "beta": 96.49}, "sites": [["Na", "2a", 0, 0, 0], ["Tl", "2c", 0, 0, 0.5], ["Fe", "4i", 0.3984, 0, 0.2282], ["Br", "4i", 0.2686, 0, 0.0178], ["Br", "4i", 0.3051, 0, 0.4357], ["Br", "8j", 0.0293, 0.2527, 0.2297]], "relaxed_in": "r²SCAN+U+rVV10 (U = 2.5 eV on Fe)", "starting_structure": "a calculated one from the Alexandria database"}, "ground_state": {"method": "r²SCAN+U+rVV10", "program": "dft", "energy_above_hull_meV_per_atom": 42, "magnetic_order": "antiferromagnetic"}, "notes_on_the_results": {"notes": ["Every transition is moved up by 0.73 eV, which makes the least direct gap 2.85 eV, as in HSE06. The band gap in HSE06 is 2.80 eV, and without phonons nothing is absorbed between the two.", "The transition across r²SCAN+U+rVV10's least direct gap is forbidden or nearly so: its Kane energy 2|p|²/m is under 0.01 eV. The first transition at that point whose mean Kane energy is 1 eV or more lies 3.01 eV higher.", "The polarisations' onsets lie close together: their spread, from where one reaches 1 per μm to where all do, is 0.03 eV.", "Up to 10 eV, the mean ε₂, smoothed by 0.1 eV, has peaks of 3.4 at 3.4 eV, 1.5 at 5.3 eV and 4.1 at 6.3 eV.", "Sunlight (AM1.5G) offers 3.1 mA/cm² above the band gap of 2.80 eV, of which a film 500 nm thick on a mirror, with no reflection at its front, absorbs 2.5 by direct transitions. With only the radiative loss of a perfect absorber with that gap, a film's efficiency would be 5.8%.", "The remaining notes are on the crystal's structure and ground state.", "In its magnetic order, a distortion shifts atoms by up to 0.02 Å, which is averaged out in the structure that is given."]}, "run_times": {"this_property": ["HSE06 single point with band energies (24 atoms, 12 k-points, bands at 9 k-points, spin-polarised): 1.8 min on 32 vCPUs (Intel Xeon).", "r²SCAN+U+rVV10 single point with independent-particle optics (24 atoms, 64 k-points, 267 bands, k·p interpolation between the k-points, spin-polarised): 3.5 min on 16 vCPUs (Intel Xeon).", "r²SCAN+U+rVV10 single point with independent-particle optics (24 atoms, 64 k-points, 1 k-point for the optics, 68 empty bands, spin-polarised): 3.3 min on 16 vCPUs (Intel Xeon).", "Together these used 2.8 vCPU-hours."]}}